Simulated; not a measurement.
{"formula": "YVSi", "space_group": "P4/nmm", "property": "optical response and colour of a metal", "method": {"name": "r²SCAN", "program": "dft", "known_error": "In our tests on 21 metals, its reflectance near 633 nm missed the measured one by 4 percentage points in the median, but by 19 to 28 in copper, TiN and AuAl₂, and in an earlier test by 38 in VN."}, "notes": ["The spectrum is that of independent particles, without local fields or spin–orbit coupling. The free electrons' damping isn't calculated, but taken as 0.1 eV. The transitions between bands are smeared by 0.1 eV, and their lifetimes, which would smooth peaks and dips, are left out.", "A reflectance is a flat surface's at normal incidence, and the colour is that of its mirror reflection in daylight. They and ε are means over polarisations. The film is free-standing and has that mean ε, and the sunlight is AM1.5G. The sphere is far smaller than the wavelength, and a value for a range is a mean over photon energy. The dip is the lowest clear local minimum from 390 to 750 nm, and its place is only rough.", "These are the figures of the magnetic order that is given, and can change much with that order. The plasma energy and colour can be far off if the moments are false.", "The lowest plasmon is taken as the first energy at which ε₁ rises through zero with an ε₂ under 2, or under 5 if that zero is sharp. The strongest peak of energy loss can lie far higher. Over 8 eV ε₁ often grazes zero, so the plasmon can be many eV wide, and another zero could have counted. Its energy hasn't been tested against measurement.", "The remaining notes are on the crystal's structure and ground state.", "r²SCAN can give a metal moments that are too large, or that the real one lacks, and can choose the wrong order."], "values": {"unscreened_plasma_energy_of_free_electrons_eV": 3.09, "least_unscreened_plasma_energy_over_polarisations_eV": 1.88, "polarisation_of_plasmon_and_onset": "across c", "lowest_plasmon_eV": 16.01, "interband_onset_eV": null, "reflectance_percent": {"450 nm": 47, "550 nm": 47, "633 nm": 52, "650 nm": 52}, "permittivity_at_633_nm": {"ε1": 4.2, "ε2": 22}, "dip_in_reflectance": {"wavelength_nm": 400, "reflectance_percent": 38}, "interband_ε2": {"0.5 eV": 21, "0.75 eV": 22, "1 eV": 21, "1.25 eV": 22, "1.5 eV": 21, "2 eV": 21, "3 eV": 9.8, "5 eV": 7.6}, "colour_CIELAB": {"L*": 75, "a*": 1, "b*": 1, "C*": 2}, "sunlight_absorbed_by_an_opaque_piece_percent": 50, "daylight_through_a_10_nm_film_percent": 25, "width_of_hyperbolic_range_eV": 0.0, "absorption_of_a_small_sphere_in_water_um2_per_um3": {"400 to 700 nm": 16, "700 to 1350 nm": 5.1}, "mean_interband_ε2_from_800_to_2500_nm": 21}, "structure": {"origin_choice": 2, "cell": {"a": 3.856, "c": 7.673}, "sites": [["Y", "2c", 0.25, 0.25, 0.3472], ["V", "2a", 0.75, 0.25, 0], ["Si", "2c", 0.25, 0.25, 0.7834]], "relaxed_in": "r²SCAN", "starting_structure": "a calculated one from the Alexandria database"}, "ground_state": {"method": "r²SCAN", "program": "dft", "energy_above_hull_meV_per_atom": 42, "magnetic_order": "ferromagnetic"}, "notes_on_the_results": {"notes": ["The free electrons' plasma energy is 3.09 eV (3.5 across c and 1.9 along c). The plasmon is given for light polarised across c, where the crystal conducts best. That polarisation's ε₁ first rises through zero at 0.70 eV, but with an ε₂ of 22 that is too damped to count as a plasmon. The lowest zero that is sharp, or has little loss, is the plasmon at 16.01 eV.", "Up to 8 eV, the mean ε₂ of the transitions between bands has local peaks of 9.2 at 5.2 eV and 8.2 at 7.5 eV. For light polarised across c, the ε₂ of the transitions between bands is already over 1 at 0.3 eV, the lowest energy that is looked at, so no onset is given. A clear window, in which it stays under 1 just above the plasmon, is looked for only where the plasmon lies under 5 eV.", "At 633 nm, by axis, ε is 6.1 + 27i across c and 0.41 + 12i along c. Depending on the polarisation, it reflects 55% across c and 45% along c, a contrast of 10 points.", "The absorption of a small sphere of it in water has no strong, clear peak between 0.5 and 5 eV, but rises to 53 μm² per μm³ by 5 eV. The sphere's plasmon needs ε₁ near −3.5 and a small ε₂.", "From 3.65 eV to 5.26 eV, ε₁ is negative for one polarisation and positive for another, and that is the widest of several such stretches. But to count as hyperbolic it has to be larger in size than ε₂ in both, and no such range is 0.05 eV wide. Within that stretch it comes nearest at 4.48 eV, where ε is −2.4 + 7.6i across c and 2.2 + 6.9i along c."]}, "run_times": {"this_property": ["r²SCAN single point with independent-particle optics (6 atoms, 784 k-points, 196-point k-mesh for the optics, 84 bands, k·p interpolation between the k-points, spin-polarised): 1.9 min on 4 vCPUs (Intel Xeon)."]}}